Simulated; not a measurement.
{"formula": "ZnRhF6", "space_group": "R-3", "property": "dielectric response", "method": {"name": "PBEsol+U (U = 3.5 eV on Rh) perturbation theory, at 0 K, in its magnetic order", "program": "dft", "known_error": "In our tests of PBEsol on magnetic insulators, nearly all with a U, the electronic permittivity was typically 17% above the measured one (17 crystals, whose mean errors ran from 5 to 40%), and the static one typically 15% off, mostly too high, and at worst by about 43% (19, many measured at room temperature), but no tested crystal had a moment on a 4d or 5d metal."}, "notes": ["The indices and the reflectance, at normal incidence, hold well below the gap and above the vibrations, and the polarisability is by Clausius and Mossotti's relation. A single permittivity is a mean over directions, and the single index and the reflectance follow from the mean electronic permittivity. The principal indices are listed lowest first, and the birefringence is their spread.", "Tensors have x along a and y in the plane of a and b, and a Born tensor is that of the atom at its site's listed position, with a row for each direction of the field.", "The listed frequencies are harmonic, at Γ and transverse, with each degenerate set given once. Stability away from Γ wasn't calculated.", "The remaining notes are on the crystal's structure and ground state.", "r²SCAN can choose the wrong magnetic order, or give one to a crystal that really has none."], "caution": "Some of these results are doubtful; see the notes after them.", "values": {"static_permittivity": 7.0, "electronic_permittivity": 3.47, "ionic_permittivity": 3.53, "refractive_index": 1.86, "principal_refractive_indices": [1.836, 1.836, 1.913], "birefringence": 0.077, "reflectance_below_the_gap": 0.091, "electronic_polarisability_Å3_per_formula_unit": 10.7, "static_permittivity_tensor": [[6.62, 0, 0], [0, 6.62, 0], [0, 0, 7.75]], "electronic_permittivity_tensor": [[3.37, 0, 0], [0, 3.37, 0], [0, 0, 3.66]], "born_charges_e": [{"site": "Zn", "mean": 2.8, "tensor": [[2.69, -0.5, 0], [0.5, 2.69, 0], [0, 0, 3.02]]}, {"site": "Rh", "mean": 3.61, "tensor": [[3.55, 0.52, 0], [-0.52, 3.55, 0], [0, 0, 3.74]]}, {"site": "F", "mean": -1.07, "tensor": [[-1.06, -0.54, 0.63], [-0.54, -1.02, 0.54], [0.61, 0.59, -1.13]]}], "infrared_active_frequencies_cm-1": [162, 169, 208, 253, 330, 348, 563, 563], "permittivity_that_each_adds": [1.19, 0.9, 0.19, 0.04, 0.06, 0.16, 0.36, 0.63], "other_optical_frequencies_cm-1": [127, 216, 242, 251, 377, 605], "highest_polar_longitudinal_frequency_cm-1": 647}, "structure": {"cell": {"a": 4.979, "c": 13.661}, "sites": [["Zn", "3a", 0, 0, 0], ["Rh", "3b", 0, 0, 0.5], ["F", "18f", 0.0118, 0.3629, 0.2486]], "relaxed_in": "r²SCAN", "starting_structure": "a calculated one from the Materials Project"}, "ground_state": {"method": "r²SCAN", "program": "dft", "energy_above_hull_meV_per_atom": 0, "magnetic_order": "ferromagnetic", "kind_of_order_is_decided_in_this_method": false}, "notes_on_the_results": {"notes": ["Perturbation theory here doesn't take r²SCAN with spin, so the crystal was relaxed again in PBEsol+U, with a U of 3.5 eV on Rh. These results are for that crystal, and the structure that is given is the one from which it began. The new cell is 1.4% larger, and its gap on the k-mesh is 0.99 eV.", "Of the 3.53 that the ions add to the mean permittivity, 1.19 comes from the vibration at 162 cm⁻¹ (kinetic energy 57% F and 40% Zn), 0.90 from that at 169 cm⁻¹ (61% Zn and 36% F) and 0.63 from that at 563 cm⁻¹ (74% F and 26% Rh). The polar vibrations' mean frequency, weighted by what each adds and taken over inverse squares, is 202 cm⁻¹.", "The lowest optical vibration's kinetic energy is 100% F, and the highest one's 100% F.", "With so narrow a gap the electronic permittivity can be far off.", "The structure's symmetry forbids piezoelectricity.", "The remaining notes are on the crystal's structure and ground state.", "The magnetic order is undecided, since the lowest states are too close to rank with confidence.", "The gap depends on the order: in r²SCAN and on the same k-points, another state, with opposed spins and no net moment, has a gap that is 0.06 eV wider.", "Without a U, the gap in r²SCAN of a compound with moments on an open d shell can be several times too narrow.", "The ground state leaves out spin–orbit coupling, which is strong on Rh, and can change or remove the moments, and with them the order and any gap."]}, "run_times": {"this_property": ["PBEsol+U single point, 6 runs (8 atoms, spin-polarised): from 2 s (4×4×4 k-mesh, light settings) to 39 s (8×8×8 k-mesh) on 4 vCPUs, summing to 67 s.", "PBEsol+U search for the lowest filling of the orbitals, 2 runs (8 atoms, 3×3×3 k-mesh, spin-polarised, light settings): 2 to 12 s each on 4 vCPUs.", "PBEsol+U relaxation (8 atoms, 6×6×6 k-mesh, spin-polarised, 5 steps): 34 s on 4 vCPUs (Intel Xeon).", "PBEsol+U single point with band energies (8 atoms, 432 k-points, bands at 247 k-points, spin-polarised): 8 s on 16 vCPUs (AMD EPYC).", "PBEsol+U single point with band energies (8 atoms, 432 k-points, bands at 41 k-points, spin-polarised): 8 s on 4 vCPUs (AMD EPYC).", "PBEsol+U DFPT Γ-point phonons, permittivity and Born charges with their ground state (8 atoms, 6×6×6 k-mesh, 6×6×6 k-mesh for the field's response in a reduced basis, spin-polarised): 85 s on 16 vCPUs (AMD EPYC).", "Together these used 33 vCPU-minutes."]}}